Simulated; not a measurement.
{"material": "Au(001) on AlN(10−10) (wurtzite structure)", "family": "metal films on covalent crystals", "design": {"metal": "Au(001)", "substrate": "AlN(10-10)"}, "interface": "Au(001) on AlN(10−10) (wurtzite structure)", "metal_structure": "fcc", "model": "A clean film on a clean face, at 0 K. It is strained to a common cell with at least six of its atoms to a layer, and never to a smaller one or a multiple of that, even where the two lattices match, so it usually meets the face at many different sites. The work of adhesion is the work to part them, or twice the metal's surface energy if that is less. The contact angle follows from it by the Young–Dupré equation.", "method": "r²SCAN+rVV10 with PAW at 450 eV, in the DFT code. The learned potential PET-MAD searched for the face's reconstruction and the film's placing, and DFT relaxed the lowest that it found, with the ceramic's lower half held and the film's outer layers rigid. There is no dipole correction. Each material's crystal and surface energy, and an insulator's band edges, were calculated once beforehand, and aren't among this design's timed runs.", "check_against_measurements": {"summary": "This method failed its check. The work of adhesion was compared with published wetting, mostly read at second hand. Nearly all is of liquid drops, whose works were divided by 0.78, the median ratio of the liquids' measured tensions to the calculated surface energies. On 27 pairs, changes were 0.65 J/m² off, where 0.45 was allowed and predicting none gives 0.61, and the values were 0.7 J/m² too high on average, perhaps because the measured faces were oxidised. Changes of metal on one crystal were 0.44 off, against 0.70, and changes of crystal 0.92, against 0.36. The angle was not scored, and the height and the barrier are unchecked. Only six of the listed crystals were compared, and no film of Sb, Bi or a compound.", "properties": {}}, "caution": "Some of these results are doubtful; see the notes after them.", "work_of_adhesion_J_per_m2": 1.84, "work_to_part_J_per_m2": 1.84, "work_to_part_before_sides_relax_J_per_m2": 2.53, "work_to_part_by_PET_MAD_J_per_m2": 1.28, "given_back_as_sides_relax_J_per_m2": {"film": 0.29, "ceramic": 0.4}, "contact_angle_degrees": 71, "metal_surface_energy_J_per_m2": 1.39, "ceramic_surface_energy_mean_of_both_faces_J_per_m2": 2.61, "first_layer_above_highest_ceramic_atom_angstrom": 2.12, "first_layer_to_nearest_ceramic_atom": {"Au–Al": {"least_angstrom": 2.52, "mean_angstrom": 2.74, "film_atoms": 11, "film_atoms_near_the_least": 8, "near_means_within_angstrom": 0.35}, "Au–N": {"least_angstrom": 2.15, "mean_angstrom": 2.68, "film_atoms": 11, "film_atoms_near_the_least": 6, "near_means_within_angstrom": 0.35}}, "in_the_top_angstrom_of_a_cell_of_the_bare_face": "2 N and 2 Al", "area_angstrom2": 92.6, "film_principal_strains": [0.022, -0.0204], "angle_as_laid_between_film_shortest_in_plane_bond_and_face_shortest_repeat_degrees": 17.8, "k_mesh": [3, 3, 1], "electron_barrier_with_HSE06_edges_eV": 3.3, "ceramic_HSE06_gap_on_its_mesh_eV": 5.63, "barrier_range_over_the_middle_atoms_eV": 0.45, "barrier_definition": "The bulk's HSE06 conduction edge, lined up on the electrostatic potential at the slab's middle atoms, less the slab's r²SCAN+rVV10 Fermi level. The range is the span of those atoms' line-ups. That span is between single sites of a thin, relaxed slab, and isn't the mean's error. In 173 test designs the innermost atoms alone moved the mean by at most about 0.25 eV.", "bulk_HSE06_and_r2SCAN_edges_seconds_on_16_CPUs": 20, "structure_relaxed_by_PET_MAD": {"cell_angstrom": [[-9.309, 0.0, 0.0], [-3.103, -9.945, 0.0], [0.0, 0.0, 28.468]], "elements": ["Al", "Al", "Al", "Al", "Al", "Al", "N", "N", "N", "N", "N", "N", "Al", "Al", "Al", "Al", "Al", "Al", "N", "N", "N", "N", "N", "N", "Al", "Al", "Al", "Al", "Al", "Al", "N", "N", "N", "N", "N", "N", "Al", "Al", "Al", "Al", "Al", "Al", "N", "N", "N", "N", "N", "N", "Al", "Al", "Al", "Al", "Al", "Al", "N", "N", "N", "N", "N", "N", "Al", "Al", "Al", "Al", "Al", "Al", "N", "N", "N", "N", "N", "N", "Al", "Al", "Al", "Al", "Al", "Al", "N", "N", "N", "N", "N", "N", "Al", "Al", "Al", "Al", "Al", "Al", "N", "N", "N", "N", "N", "N", "Au", "Au", "Au", "Au", "Au", "Au", "Au", "Au", "Au", "Au", "Au", "Au", "Au", "Au", "Au", "Au", "Au", "Au", "Au", "Au", "Au", "Au", "Au", "Au", "Au", "Au", "Au", "Au", "Au", "Au", "Au", "Au", "Au", "Au", "Au", "Au", "Au", "Au", "Au", "Au", "Au", "Au", "Au", "Au"], "positions_angstrom": [[-3.103, -9.819, 5.695], [-9.308, -9.819, 5.695], [-9.308, -4.846, 5.695], [-6.206, -9.819, 5.695], [-6.206, -4.846, 5.695], [-3.103, -4.846, 5.695], [-9.309, -3.097, 5.5], [-6.206, -3.097, 5.5], [-9.309, -8.07, 5.5], [-3.103, -3.097, 5.5], [-6.206, -8.07, 5.5], [-3.103, -8.07, 5.5], [-7.757, -2.513, 6.265], [-4.654, -2.513, 6.265], [-7.757, -7.486, 6.265], [-1.551, -2.513, 6.265], [-4.654, -7.486, 6.265], [-10.86, -7.486, 6.265], [-7.757, -0.614, 6.333], [-4.654, -0.614, 6.333], [-7.757, -5.587, 6.333], [-1.551, -0.614, 6.333], [-4.654, -5.587, 6.333], [-10.86, -5.587, 6.333], [-10.86, -9.93, 8.169], [-7.757, -9.93, 8.169], [-7.757, -4.957, 8.169], [-4.654, -9.93, 8.169], [-4.654, -4.957, 8.169], [-1.551, -4.957, 8.169], [-7.757, -3.071, 8.143], [-4.654, -3.071, 8.143], [-7.757, -8.044, 8.143], [-1.552, -3.071, 8.143], [-4.654, -8.044, 8.143], [-10.86, -8.044, 8.143], [-9.309, -2.49, 9.022], [-6.206, -2.49, 9.022], [-9.309, -7.462, 9.022], [-3.103, -2.49, 9.022], [-6.206, -7.462, 9.022], [-3.103, -7.462, 9.022], [-9.309, -0.592, 9.022], [-6.206, -0.592, 9.022], [-9.309, -5.565, 9.022], [-3.103, -0.592, 9.022], [-6.206, -5.565, 9.022], [-3.103, -5.565, 9.022], [-9.312, 0.004, 10.826], [-6.21, 0.007, 10.821], [-9.303, -4.971, 10.833], [-3.104, 0.005, 10.826], [-6.2, -4.974, 10.83], [-3.098, -4.973, 10.829], [-9.309, -3.073, 10.83], [-6.201, -3.077, 10.82], [-9.31, -8.043, 10.828], [-3.102, -3.075, 10.824], [-6.207, -8.044, 10.834], [-3.1, -8.045, 10.829], [-7.749, -2.478, 11.692], [-4.653, -2.483, 11.698], [-7.762, -7.448, 11.71], [-1.556, -2.479, 11.702], [-4.649, -7.453, 11.71], [-10.858, -7.45, 11.714], [-7.76, -0.582, 11.71], [-4.659, -0.586, 11.707], [-7.75, -5.56, 11.726], [-1.555, -0.587, 11.718], [-4.646, -5.561, 11.72], [-10.853, -5.556, 11.727], [-7.764, 0.001, 13.524], [-4.681, 0.016, 13.505], [-7.729, -4.99, 13.547], [-1.548, -0.014, 13.534], [-4.638, -4.987, 13.537], [-10.862, -4.967, 13.538], [-7.73, -3.111, 13.492], [-4.651, -3.101, 13.512], [-7.789, -8.041, 13.536], [-1.576, -3.083, 13.525], [-4.64, -8.076, 13.524], [-10.852, -8.051, 13.534], [-9.293, -2.522, 14.294], [-6.2, -2.465, 14.332], [-9.328, -7.38, 14.422], [-3.122, -2.445, 14.352], [-6.204, -7.475, 14.354], [-3.096, -7.437, 14.402], [-9.308, -0.675, 14.302], [-6.217, -0.627, 14.309], [-9.298, -5.506, 14.401], [-3.128, -0.589, 14.334], [-6.175, -5.635, 14.336], [-3.091, -5.59, 14.357], [-18.972, -13.11, 16.778], [-16.224, -12.373, 16.826], [-12.264, -11.036, 16.459], [-18.674, -10.188, 16.486], [-20.683, -17.169, 16.844], [-18.211, -15.794, 16.569], [-15.255, -14.971, 16.508], [-21.598, -14.222, 16.378], [-15.91, -9.531, 16.317], [-16.639, -18.326, 16.641], [-23.356, -17.714, 16.71], [-20.933, -12.507, 18.676], [-17.882, -11.506, 18.904], [-14.917, -10.658, 18.785], [-12.152, -9.707, 18.867], [-22.555, -15.962, 18.787], [-19.808, -15.151, 18.843], [-17.046, -14.275, 18.804], [-14.271, -13.391, 18.631], [-21.76, -18.786, 18.887], [-18.776, -17.895, 18.727], [-16.011, -16.84, 18.844], [-18.813, -13.358, 20.918], [-15.992, -12.454, 20.918], [-13.172, -11.55, 20.918], [-19.66, -10.645, 20.918], [-20.788, -16.974, 20.918], [-17.967, -16.07, 20.918], [-15.146, -15.166, 20.918], [-21.634, -14.262, 20.918], [-16.839, -9.741, 20.918], [-17.121, -18.782, 20.918], [-23.609, -17.878, 20.918], [-20.647, -12.454, 22.968], [-17.826, -11.55, 22.968], [-15.005, -10.645, 22.968], [-12.184, -9.741, 22.968], [-22.622, -16.07, 22.968], [-19.801, -15.166, 22.968], [-16.98, -14.262, 22.968], [-14.159, -13.358, 22.968], [-21.775, -18.782, 22.968], [-18.954, -17.878, 22.968], [-16.134, -16.974, 22.968]]}, "structure_relaxed_by_DFT": {"cell_angstrom": [[-9.309, 0.0, 0.0], [-3.103, -9.945, 0.0], [0.0, 0.0, 28.468]], "elements": ["Al", "Al", "Al", "Al", "Al", "Al", "N", "N", "N", "N", "N", "N", "Al", "Al", "Al", "Al", "Al", "Al", "N", "N", "N", "N", "N", "N", "Al", "Al", "Al", "Al", "Al", "Al", "N", "N", "N", "N", "N", "N", "Al", "Al", "Al", "Al", "Al", "Al", "N", "N", "N", "N", "N", "N", "Al", "Al", "Al", "Al", "Al", "Al", "N", "N", "N", "N", "N", "N", "Al", "Al", "Al", "Al", "Al", "Al", "N", "N", "N", "N", "N", "N", "Al", "Al", "Al", "Al", "Al", "Al", "N", "N", "N", "N", "N", "N", "Al", "Al", "Al", "Al", "Al", "Al", "N", "N", "N", "N", "N", "N", "Au", "Au", "Au", "Au", "Au", "Au", "Au", "Au", "Au", "Au", "Au", "Au", "Au", "Au", "Au", "Au", "Au", "Au", "Au", "Au", "Au", "Au", "Au", "Au", "Au", "Au", "Au", "Au", "Au", "Au", "Au", "Au", "Au", "Au", "Au", "Au", "Au", "Au", "Au", "Au", "Au", "Au", "Au", "Au"], "positions_angstrom": [[-3.103, -9.819, 5.695], [-9.308, -9.819, 5.695], [-9.308, -4.846, 5.695], [-6.206, -9.819, 5.695], [-6.206, -4.846, 5.695], [-3.103, -4.846, 5.695], [-9.309, -3.097, 5.5], [-6.206, -3.097, 5.5], [-9.309, -8.07, 5.5], [-3.103, -3.097, 5.5], [-6.206, -8.07, 5.5], [-3.103, -8.07, 5.5], [-7.757, -2.513, 6.265], [-4.654, -2.513, 6.265], [-7.757, -7.486, 6.265], [-1.551, -2.513, 6.265], [-4.654, -7.486, 6.265], [-10.86, -7.486, 6.265], [-7.757, -0.614, 6.333], [-4.654, -0.614, 6.333], [-7.757, -5.587, 6.333], [-1.551, -0.614, 6.333], [-4.654, -5.587, 6.333], [-10.86, -5.587, 6.333], [-10.86, -9.93, 8.169], [-7.757, -9.93, 8.169], [-7.757, -4.957, 8.169], [-4.654, -9.93, 8.169], [-4.654, -4.957, 8.169], [-1.551, -4.957, 8.169], [-7.757, -3.071, 8.143], [-4.654, -3.071, 8.143], [-7.757, -8.044, 8.143], [-1.552, -3.071, 8.143], [-4.654, -8.044, 8.143], [-10.86, -8.044, 8.143], [-9.309, -2.49, 9.022], [-6.206, -2.49, 9.022], [-9.309, -7.462, 9.022], [-3.103, -2.49, 9.022], [-6.206, -7.462, 9.022], [-3.103, -7.462, 9.022], [-9.309, -0.592, 9.022], [-6.206, -0.592, 9.022], [-9.309, -5.565, 9.022], [-3.103, -0.592, 9.022], [-6.206, -5.565, 9.022], [-3.103, -5.565, 9.022], [-9.312, 0.003, 10.821], [-6.213, 0.007, 10.817], [-9.305, -4.971, 10.83], [-3.106, 0.003, 10.822], [-6.204, -4.974, 10.828], [-3.1, -4.972, 10.827], [-9.313, -3.074, 10.833], [-6.206, -3.076, 10.822], [-9.312, -8.043, 10.827], [-3.104, -3.075, 10.828], [-6.21, -8.045, 10.832], [-3.101, -8.045, 10.826], [-7.754, -2.48, 11.7], [-4.658, -2.483, 11.704], [-7.765, -7.449, 11.713], [-1.558, -2.481, 11.713], [-4.652, -7.454, 11.705], [-10.86, -7.451, 11.714], [-7.762, -0.584, 11.702], [-4.663, -0.587, 11.694], [-7.754, -5.562, 11.718], [-1.555, -0.591, 11.701], [-4.649, -5.561, 11.712], [-10.856, -5.556, 11.72], [-7.764, -0.0, 13.516], [-4.688, 0.014, 13.492], [-7.737, -4.995, 13.541], [-1.549, -0.02, 13.514], [-4.642, -4.987, 13.531], [-10.865, -4.968, 13.534], [-7.735, -3.113, 13.488], [-4.66, -3.1, 13.508], [-7.795, -8.043, 13.523], [-1.584, -3.083, 13.533], [-4.639, -8.083, 13.494], [-10.853, -8.052, 13.519], [-9.294, -2.541, 14.326], [-6.205, -2.468, 14.342], [-9.332, -7.385, 14.432], [-3.133, -2.445, 14.369], [-6.202, -7.503, 14.355], [-3.099, -7.442, 14.391], [-9.311, -0.692, 14.271], [-6.219, -0.634, 14.288], [-9.306, -5.51, 14.389], [-3.131, -0.594, 14.284], [-6.18, -5.657, 14.308], [-3.095, -5.598, 14.332], [-18.989, -13.063, 16.753], [-16.211, -12.412, 16.795], [-12.335, -10.828, 16.409], [-18.644, -10.246, 16.46], [-20.67, -17.339, 16.801], [-18.364, -15.744, 16.498], [-15.293, -15.038, 16.461], [-21.588, -14.261, 16.337], [-15.839, -9.639, 16.293], [-16.708, -18.167, 16.578], [-23.362, -17.79, 16.669], [-21.058, -12.528, 18.516], [-17.858, -11.52, 18.851], [-14.899, -10.706, 18.727], [-12.182, -9.702, 18.825], [-22.502, -15.986, 18.68], [-19.827, -15.151, 18.77], [-17.089, -14.313, 18.709], [-14.337, -13.472, 18.585], [-21.786, -18.81, 18.849], [-18.709, -17.903, 18.651], [-15.931, -16.831, 18.783], [-18.796, -13.354, 20.801], [-15.976, -12.449, 20.801], [-13.155, -11.545, 20.801], [-19.643, -10.641, 20.801], [-20.771, -16.97, 20.801], [-17.95, -16.066, 20.801], [-15.129, -15.162, 20.801], [-21.617, -14.258, 20.801], [-16.822, -9.737, 20.801], [-17.104, -18.778, 20.801], [-23.592, -17.874, 20.801], [-20.63, -12.449, 22.852], [-17.809, -11.545, 22.852], [-14.988, -10.641, 22.852], [-12.168, -9.737, 22.852], [-22.605, -16.066, 22.852], [-19.784, -15.162, 22.852], [-16.963, -14.258, 22.852], [-14.142, -13.354, 22.852], [-21.758, -18.778, 22.852], [-18.938, -17.874, 22.852], [-16.117, -16.97, 22.852]]}, "notes_on_the_results": {"warnings": ["The first layer's atoms have moved sideways against one another by 0.6 Å in rms, so that layer has turned or rearranged under the rest of the film, and the results are for that structure. In PET-MAD this placing takes 1.28 J/m² to part, against a median of 1.28 for all 16."]}, "run_times": ["search of a film's placings with PET-MAD (140 atoms): 123 s on 16 vCPUs (AMD EPYC).", "r²SCAN+rVV10 relaxation of a slab, 5 runs (44 to 140 atoms): 79 to 1,073 s each on 16 vCPUs (Intel Xeon).", "r²SCAN+rVV10 levels of a slab (140 atoms): 156 s on 16 vCPUs (Intel Xeon)."]}